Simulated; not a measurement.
{"formula": "V2I3Br3", "space_group": "Pm", "property": "effective masses", "method": {"name": "r²SCAN+U+rVV10 without spin–orbit coupling or phonons, as the bare bands' conductivity masses, averaged over each edge's carriers at 300 K", "program": "The DFT code and BoltzTraP2 26.3.1"}, "notes": ["A carrier's mass is the harmonic mean over directions.", "The distance to the next band is the least at one k-point, among the states within 0.1 eV of the edge.", "Spin–orbit coupling on its heavy atoms can change the masses markedly.", "The moments are held in their order, which a real crystal may have lost at 300 K. Another order, even of nearly the same energy, can halve or double a heavy mass.", "These masses can depend strongly on the U, and with the same U two codes differed by a quarter in one of our tests. Real carriers in such a crystal may hop as small polarons, which are left out.", "The remaining notes are on the crystal's structure and ground state.", "In our tests on five chlorides and bromides, the gap in r²SCAN with a U was up to 1.5 eV too narrow.", "r²SCAN+U+rVV10 can choose the wrong magnetic order, or give one to a crystal that really has none."], "caution": "Some of these results are doubtful; see the notes after them.", "structure": {"cell": {"a": 6.678, "b": 6.413, "c": 6.89, "beta": 118.31}, "sites": [["V", "2c", 0, 0.2528, 0], ["I", "1a", 0.0144, 0, 0.6852], ["I", "1a", 0.3257, 0, 0.3167], ["I", "1b", 0.6717, 0.5, 0.68], ["Br", "1a", 0.7069, 0, 0.0078], ["Br", "1b", 0.2978, 0.5, 0.995], ["Br", "1b", 0.9861, 0.5, 0.2845]], "relaxed_in": "r²SCAN+U+rVV10 (U = 1 eV on V)", "starting_structure": "a calculated one from the Open Quantum Materials Database"}, "values": {"electron_mass_mₑ": 5.2, "electron_masses_by_direction_mₑ": {"at 17° from the normal to the ab plane": 3.5, "at 17° from a": 4.4, "along b": 15}, "electron_density_of_states_mass_mₑ": 4.5, "effective_density_of_conduction_states_at_300_K_per_cm3": 2.4e+20, "distance_to_the_next_conduction_band_of_its_spin_eV": 0.0, "hole_mass_mₑ": 2.1, "hole_masses_by_direction_mₑ": {"along c": 1.6, "normal to the bc plane": 2.5, "along b": 2.5}, "hole_density_of_states_mass_mₑ": 3.0, "effective_density_of_valence_states_at_300_K_per_cm3": 1.3e+20, "distance_to_the_next_valence_band_of_its_spin_eV": 0.01}, "ground_state": {"method": "r²SCAN+U+rVV10", "program": "dft", "energy_above_hull_meV_per_atom": 50, "magnetic_order": "antiferromagnetic"}, "notes_on_the_results": {"notes": ["The gap of these bands, 0.93 eV, is well under HSE06's, 1.85, but HSE06 can overstate the gaps of such compounds, so either may be the nearer.", "The magnetic cell is twice as large as the crystal's primitive cell. That folds the bands, so the next band can be the same one, brought from another wavevector."], "on_the_method": {"known_error": "We have no test on magnets or on bands as narrow as its electrons', whose masses depend strongly on the functional and the U, and whose real carriers often hop as small polarons."}}, "run_times": {"this_property": ["r²SCAN+U+rVV10 single point with band energies, 7 runs (16 atoms, 96 k-points, spin-polarised): from 17 s (bands at 1 k-point) to 4.3 min (bands at 320 k-points) on 16 vCPUs, summing to 11 min.", "BoltzTraP2, band interpolation and Boltzmann transport (16 atoms, 16 bands, 613 irreducible k-points): 21 s on 4 vCPUs (AMD EPYC).", "Together these used 2.9 vCPU-hours."]}}